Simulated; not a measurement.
{"formula": "La4FeGa3O12", "space_group": "P-1", "property": "orbital make-up of the electronic states", "method": {"name": "r²SCAN+U (U = 2.5 eV on Fe), with Löwdin's projections of the states", "program": "our DFT code", "known_error": "In our tests on eleven compounds of Cr to Ni, VASP's U, which acts on other orbitals than our DFT code's, gave the d states 1 to 9 points more of the valence edge, in one made the lowest empty state another band's, and moved the d states' centre up by up to 0.4 eV and the anion's p down by up to 0.6 in the five where those were compared, while another choice of orbitals often changes a share by 10 to 60% of itself."}, "notes": ["Our DFT code projects the states on free atoms' orbitals, made orthogonal by Löwdin's method, and our own script averages over energy, so counts and shares are approximate.", "A shell's centre is the mean energy of the middle 80% of its filled states, over all its element's atoms, and its marks are the means around their 10% and 90% points. Its count includes its share of the bonds, so a formally empty shell has one too.", "What a shell has below the lowest energy that is counted, as in the 2s bands of N, O and F, is left out, so its count can be short.", "Energies are from the valence-band top, and states are counted down to −12 eV, or −17 for Ga 4s. A shell may have gaps between its marks, so its centre is a mean and needn't be a level. Weight in a distant band can pull a mark far out, and the centre too.", "The U lowers the filled states of the shell that it acts on and raises the empty ones, so these figures depend on its size.", "The shares of the highest filled and the lowest empty state are means over any states that are degenerate with them. Those within 0.3 eV can differ, since a flatter band nearby can outweigh that state.", "The rest of the states lies in shells that aren't named, such as most elements' outer s, or in no orbital, as between the atoms. Most metals' empty p shells aren't projected on, so their neighbours' counts and shares take in part of that weight.", "The d shell of La is wide enough to take in part of the neighbours' states, so its weight in the filled states can be too high.", "The f shell of La is empty in the free atom, so its count is mixed in from other states, and its weight in the filled states depends much on the projection.", "r²SCAN puts the empty f levels of La too low, so their share of the lowest empty states can be too high.", "The remaining notes are on the crystal's structure and ground state.", "In our tests on oxides, the gap in r²SCAN with a U missed measured ones by 0.5 eV on average, and was about as often too wide as too narrow.", "r²SCAN+U can choose the wrong magnetic order, or give one to a crystal that really has none."], "values": {"filled_shells": {"La 5d": {"electrons_per_atom": 1.1, "centre_eV": -2.73, "lower_mark_eV": -4.9, "upper_mark_eV": -1.3}, "La 4f": {"electrons_per_atom": 0.2, "centre_eV": -1.9, "lower_mark_eV": -4.1, "upper_mark_eV": -0.9}, "Fe 3d": {"electrons_per_atom": 5.6, "centre_eV": -5.53, "lower_mark_eV": -6.9, "upper_mark_eV": -1.6}, "Ga 4s": {"electrons_per_atom": 0.5, "centre_eV": -6.18, "lower_mark_eV": -8.0, "upper_mark_eV": -3.1}, "Ga 4p": {"electrons_per_atom": 0.7, "centre_eV": -3.89, "lower_mark_eV": -5.7, "upper_mark_eV": -1.9}, "O 2p": {"electrons_per_atom": 4.9, "centre_eV": -2.26, "lower_mark_eV": -4.9, "upper_mark_eV": -0.8}}, "shares_within_0.3_eV_of_the_valence_band_top_percent": {"O 2p": 78, "Fe 3d": 14, "La 5d": 1, "Ga 4p": 1, "La 4f": 1, "the rest": 4}, "shares_within_0.3_eV_of_the_conduction_band_bottom_percent": {"Fe 3d": 86, "O 2p": 9, "La 5d": 2, "La 4f": 2, "the rest": 1}, "shares_of_the_highest_filled_state_percent": {"O 2p": 80, "Fe 3d": 14, "La 4f": 1, "La 5d": 1, "the rest": 4}, "shares_of_the_lowest_empty_state_percent": {"Fe 3d": 84, "O 2p": 8, "La 5d": 3, "La 4f": 3, "Ga 4p": 1, "the rest": 1}}, "structure": {"cell": {"a": 5.534, "b": 5.525, "c": 7.81, "alpha": 90.03, "beta": 89.97, "gamma": 89.99}, "sites": [["La", "2i", 0.0063, 0.476, 0.2511], ["La", "2i", 0.4947, 0.9754, 0.2509], ["Fe", "1a", 0, 0, 0], ["Ga", "1b", 0, 0, 0.5], ["Ga", "1e", 0.5, 0.5, 0], ["Ga", "1h", 0.5, 0.5, 0.5], ["O", "2i", 0.0706, 0.9893, 0.747], ["O", "2i", 0.223, 0.7174, 0.038], ["O", "2i", 0.2258, 0.7247, 0.4613], ["O", "2i", 0.2749, 0.225, 0.4615], ["O", "2i", 0.2826, 0.2217, 0.0378], ["O", "2i", 0.4276, 0.4893, 0.749]], "relaxed_in": "r²SCAN+U (U = 2.5 eV on Fe)", "starting_structure": "a calculated one from the Materials Project"}, "ground_state": {"method": "r²SCAN+U", "program": "our DFT code", "energy_above_hull_meV_per_atom": 6, "magnetic_order": "antiferromagnetic"}, "run_times": {"this_property": ["Our DFT code, r²SCAN+U single point with density of states (40 atoms, 4×4×4 k-mesh, 7×7×7 k-mesh for the density of states, spin-polarised): 5.0 min on 16 vCPUs (AMD EPYC)."]}}